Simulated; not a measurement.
{"formula": "VO(PO4)", "space_group": "C2/m", "property": "dielectric response", "method": {"name": "r²SCAN perturbation theory for the field, and r²SCAN+rVV10 finite displacements for the vibrations, at 0 K", "program": "dft", "known_error": "In our tests against measurements, in r²SCAN, electronic permittivities under 5, in transition metals' compounds, were typically 10% off (4 crystals), and static ones under 20 were 4% off (85, mostly measured at room temperature)."}, "notes": ["The indices and the reflectance, at normal incidence, hold well below the gap and above the vibrations, and the polarisability is by Clausius and Mossotti's relation. A single permittivity is a mean over directions, and the single index and the reflectance follow from the mean electronic permittivity. The principal indices are listed lowest first, and the birefringence is their spread.", "Tensors have x along a and y in the plane of a and b, and a Born tensor is that of the atom at its site's listed position, with a row for each direction of the field. An element's sites are numbered in the structure's order.", "The listed frequencies are harmonic, at Γ and transverse, with each degenerate set given once. Stability away from Γ wasn't calculated.", "The remaining notes are on the crystal's structure and ground state.", "In our tests on thirteen oxides of pentavalent V, the gap in r²SCAN was from 13% narrower than the measured one to 30% wider, and more often wider."], "caution": "The crystal's structure or ground state is in some doubt; see the notes after the results.", "values": {"static_permittivity": 11.7, "electronic_permittivity": 3.98, "ionic_permittivity": 7.69, "refractive_index": 2.0, "principal_refractive_indices": [1.715, 2.098, 2.147], "birefringence": 0.432, "reflectance_below_the_gap": 0.111, "electronic_polarisability_Å3_per_formula_unit": 9.55, "static_permittivity_tensor": [[4.57, 0, -2.63], [0, 15.8, 0], [-2.63, 0, 14.6]], "electronic_permittivity_tensor": [[3.04, 0, -0.36], [0, 4.61, 0], [-0.36, 0, 4.3]], "born_charges_e": [{"site": "V", "mean": 4.86, "tensor": [[3.0, 0, -0.64], [0, 6.05, 0], [-0.7, 0, 5.52]]}, {"site": "P", "mean": 4.77, "tensor": [[2.94, 0, -0.99], [0, 6.04, 0], [-0.98, 0, 5.34]]}, {"site": "O1", "mean": -2.21, "tensor": [[-1.89, 0, 0.77], [0, -1.3, 0], [1.07, 0, -3.43]]}, {"site": "O2", "mean": -2.22, "tensor": [[-0.87, 0, 0.82], [0, -1.26, 0], [0.54, 0, -4.53]]}, {"site": "O3", "mean": -0.72, "tensor": [[-1.3, 0, -0.22], [0, -0.46, 0], [-0.01, 0, -0.41]]}, {"site": "O4", "mean": -2.24, "tensor": [[-0.94, -0.27, 0.13], [-0.69, -4.53, -0.17], [0.04, -0.1, -1.24]]}], "infrared_active_frequencies_cm-1": [158, 165, 265, 327, 338, 344, 349, 389, 425, 479, 552, 561, 667, 943, 982, 1007, 1085, 1127], "permittivity_that_each_adds": [0.33, 0.1, 0.27, 0.53, 1.41, 0.83, 0.72, 1.17, 0.9, 0.05, 0.04, 0.1, 0.09, 0.38, 0.55, 0.12, 0.01, 0.09], "other_optical_frequencies_cm-1": [54, 78, 128, 169, 178, 198, 221, 297, 310, 438, 441, 461, 543, 572, 574, 665, 941, 963, 978, 1037, 1108], "highest_polar_longitudinal_frequency_cm-1": 1191}, "structure": {"cell": {"a": 8.678, "b": 6.184, "c": 6.199, "beta": 105.39}, "sites": [["V", "4i", 0.1841, 0, 0.2204], ["P", "4i", 0.2463, 0, 0.752], ["O", "4i", 0.1221, 0, 0.8909], ["O", "4i", 0.1525, 0, 0.5043], ["O", "4i", 0.3693, 0, 0.2746], ["O", "8j", 0.1457, 0.3004, 0.1953]], "relaxed_in": "r²SCAN+rVV10", "starting_structure": "a calculated one from the Materials Project"}, "ground_state": {"method": "r²SCAN+rVV10", "program": "dft", "energy_above_hull_meV_per_atom": 23, "magnetic_order": "none"}, "notes_on_the_results": {"notes": ["Light that passes straight through the layers has indices of 2.098 and 2.147, which differ by 0.049.", "For a field straight across the layers the static permittivity is 3.93. Of the 7.69 that the ions add to the mean permittivity, 1.41 comes from the vibration at 338 cm⁻¹ (kinetic energy 61% O and 37% V), 1.17 from that at 389 cm⁻¹ (92% O) and 0.90 from that at 425 cm⁻¹ (96% O). The lowest vibration that adds 0.1 or more is at 158 cm⁻¹ (91% O), and adds 0.33. The polar vibrations' mean frequency, weighted by what each adds and taken over inverse squares, is 342 cm⁻¹.", "The lowest optical vibration's kinetic energy is 98% O, and the highest one's 72% O and 22% P.", "The structure's symmetry forbids piezoelectricity.", "The remaining notes are on the crystal's structure and ground state.", "The crystal lies 23 meV per atom above another structure of this formula, one from the Materials Project in space group P4/n."]}, "run_times": {"this_property": ["r²SCAN+rVV10 finite-difference Γ-point phonons with their ground state (14 atoms, 100 k-points): 3.0 min on 16 vCPUs (Intel Xeon).", "r²SCAN DFPT permittivity and Born charges with their ground state (14 atoms, 100 k-points, further k-points of its own for the field's response): 41 s on 16 vCPUs (Intel Xeon).", "Together these used 59 vCPU-minutes."]}}